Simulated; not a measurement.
{"formula": "TlFeS2", "space_group": "C2/m", "property": "orbital make-up of the electronic states", "method": {"name": "r²SCAN, with Löwdin's projections of the states", "program": "our DFT code", "known_error": "In our tests on 61 crystals, our DFT code and VASP agreed within 0.05 eV on a centre and 1 point on a share nine times in ten, but another choice of orbitals often changes a share by 10 to 60% of itself, and typically moves a centre by 0.1 eV, or by 0.3 for an early metal's d and 0.7 for a metal's p."}, "notes": ["Our DFT code projects the states on free atoms' orbitals, made orthogonal by Löwdin's method, and our own script averages over energy, so counts and shares are approximate.", "A shell's centre is the mean energy of the middle 80% of its filled states, over all its element's atoms, and its marks are the means around their 10% and 90% points. Its count includes its share of the bonds, so a formally empty shell has one too.", "Energies are from the valence-band top, and states are counted down to −12 eV, or −17 for Tl 6s, Tl 6p and S 3p. A shell may have gaps between its marks, so its centre is a mean and needn't be a level. Weight in a distant band can pull a mark far out, and the centre too.", "The shares of the highest filled and the lowest empty state are means over any states that are degenerate with them. Those within 0.3 eV can differ, since a flatter band nearby can outweigh that state.", "The rest of the states lies in shells that aren't named, such as most elements' outer s, or in no orbital, as between the atoms. Most metals' empty p shells aren't projected on, so their neighbours' counts and shares take in part of that weight.", "These states are calculated without spin–orbit coupling, which would split Tl 6p.", "The remaining notes are on the crystal's structure and ground state.", "r²SCAN can choose the wrong magnetic order, or give one to a crystal that really has none."], "caution": "The crystal's structure or ground state is in some doubt; see the notes after the results.", "values": {"filled_shells": {"Tl 6s": {"electrons_per_atom": 1.9, "centre_eV": -4.44, "lower_mark_eV": -5.9, "upper_mark_eV": -1.5}, "Tl 6p": {"electrons_per_atom": 0.9, "centre_eV": null, "lower_mark_eV": null, "upper_mark_eV": -0.9}, "Fe 3d": {"electrons_per_atom": 6.3, "centre_eV": -3.49, "lower_mark_eV": -5.0, "upper_mark_eV": -1.0}, "S 3p": {"electrons_per_atom": 4.7, "centre_eV": -2.6, "lower_mark_eV": -4.9, "upper_mark_eV": -0.6}}, "shares_within_0.3_eV_of_the_valence_band_top_percent": {"S 3p": 74, "Fe 3d": 19, "Tl 6s": 2, "Tl 6p": 2, "the rest": 2}, "shares_within_0.3_eV_of_the_conduction_band_bottom_percent": {"Fe 3d": 75, "S 3p": 14, "Tl 6p": 7, "the rest": 3}, "shares_of_the_highest_filled_state_percent": {"S 3p": 78, "Fe 3d": 18, "Tl 6p": 1, "Tl 6s": 1, "the rest": 2}, "shares_of_the_lowest_empty_state_percent": {"Fe 3d": 84, "Tl 6p": 9, "S 3p": 4, "the rest": 3}}, "structure": {"cell": {"a": 11.929, "b": 5.364, "c": 6.953, "beta": 118.03}, "sites": [["Tl", "4i", 0.1777, 0, 0.6458], ["Fe", "4g", 0, 0.2498, 0], ["S", "4i", 0.166, 0, 0.0832], ["S", "4i", 0.4619, 0, 0.7215]], "relaxed_in": "r²SCAN", "starting_structure": "a measured one from the Crystallography Open Database"}, "ground_state": {"method": "r²SCAN", "program": "our DFT code", "energy_above_hull_meV_per_atom": 0, "magnetic_order": "antiferromagnetic"}, "notes_on_the_results": {"notes": ["Part of Tl 6p lies far down, among the s bands, which pull its lower mark down to −12.8 eV, and can pull its centre too, which comes out at −4.59 eV, so neither is given as a value.", "The remaining notes are on the crystal's structure and ground state.", "Without a U, the gap in r²SCAN of a compound with moments on an open d shell can be several times too narrow."]}, "run_times": {"this_property": ["Our DFT code, r²SCAN single point with density of states (16 atoms, 6×6×6 k-mesh, 12×12×12 k-mesh for the density of states, spin-polarised): 8.2 min on 16 vCPUs (AMD EPYC)."]}}